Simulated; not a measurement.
{"formula": "BiInSe3", "space_group": "R3m", "property": "point defect", "of": {"defect": "Bi on In's site"}, "method": {"name": "DD-RSH-CAM supercell at one k-point, with the atoms held where r²SCAN+rVV10 left them after a search in PBEsol, and corrected for its size", "program": "VASP 6.6.1, with our DFT code for the band gap and the permittivities, and pydefect 0.10.1 for the correction", "known_error": "This sort of defect wasn't checked systematically, but donors' levels deeper than 0.1 eV were 0.4 eV from measured ones on average, and anion vacancies' 0.2 eV."}, "notes": ["Charges from +2 to 0 were calculated, in a supercell of 50 atoms whose images lie 10.7 Å apart. There, at one mean-value k-point, away from Γ, VASP relaxed eight defect structures with PBEsol, and then, with r²SCAN+rVV10, the best at each charge that the defect held. A relaxation stops, often at its first step in the second functional, once it is predicted to gain under 4 meV more in the first or 8 meV in the second, and that gain is counted. One that runs out of steps may have up to 50 meV left. The size correction (after Kumagai and Oba) uses a static permittivity of 13 to 53 by axis.", "Only the nearest neighbours are listed, so longer bonds may be left out.", "The remaining notes are on the crystal's structure and ground state.", "The ground state's two gaps alone don't show whether spin–orbit coupling has inverted the bands.", "Without spin–orbit coupling, the gap in r²SCAN+rVV10 of a compound of Pb, Bi or Po can be far wider than the real one, as it is in PbTe and Bi₂Te₃.", "With spin–orbit coupling a gap in r²SCAN+rVV10 is usually too narrow, unless the bands are inverted, so it needn't be nearer the real one than the gap without."], "caution": "Some of these results are doubtful; see the notes after them.", "values": {"host_band_gap_eV": 1.24, "stable_charges": [0], "further_charges_may_be_stable": true, "transition_levels": []}, "structure": {"cell": {"a": 4.046, "c": 28.743}, "sites": [["Bi", "3a", 0, 0, 0], ["In", "3a", 0, 0, 0.2021], ["Se", "3a", 0, 0, 0.3886], ["Se", "3a", 0, 0, 0.5968], ["Se", "3a", 0, 0, 0.8232]], "relaxed_in": "r²SCAN+rVV10", "starting_structure": "a calculated one from the Materials Project"}, "ground_state": {"method": "r²SCAN+rVV10", "program": "our DFT code", "energy_above_hull_meV_per_atom": 4, "magnetic_order": "none"}, "notes_on_the_results": {"notes": ["VASP then ran DD-RSH-CAM on one of the defect's structures and on the perfect cell, with the atoms held. Those are the states that were stable in r²SCAN or might become so, and the hybrid hasn't tested any other charge. The valence-band top is the perfect cell's highest level, moved by r²SCAN's step from its k-point to the true top, and the gap of 1.2 eV is DD-RSH-CAM's by our DFT code. These values leave out spin–orbit coupling, which narrows the ground state's gap by 0.51 eV. DD-RSH-CAM's share of exact exchange falls from 100% at short range to 8% at long range, which is the inverse of the crystal's electronic permittivity, and is half way between at 0.4 Å.", "The defect is neutral at every Fermi level, with no level found in the gap. No positive state was found to be stable in the gap. No negative state was found to be stable in the gap.", "Counting from the valence-band top, the study from r²SCAN+rVV10's energies, in HSE06's gap of 1.2 eV, has no level in the gap.", "At a charge of 0, it has 6 Se at 2.79 to 3.06 Å, where In had 6 Se at 2.68 to 2.93 Å.", "No run was made at a negative charge, since the search stops where PBEsol shows no level of the defect's own for more electrons, so such a state isn't ruled out."]}, "run_times": {"this_property": ["Our DFT code, r²SCAN DFPT permittivity and Born charges with their ground state (5 atoms, 200 k-points, further k-points of its own for the field's response): 19 s on 16 vCPUs (AMD EPYC).", "Our DFT code, RPA@r²SCAN dielectric matrix at one q-point with its ground state (5 atoms, 4 k-points, 1,219 empty bands, 150 eV screening cutoff): 10 s on 16 vCPUs (AMD EPYC).", "Our DFT code, DD-RSH-CAM single point (5 atoms, 121 k-points): 33 s on 16 vCPUs (AMD EPYC).", "Our DFT code, DD-RSH-CAM's screened stand-in single point with band energies (5 atoms, 121 k-points, bands at 7 k-points): 99 s on 16 vCPUs (AMD EPYC).", "Our DFT code, r²SCAN single point, 2 runs (5 atoms): 8 s (100 k-points) and 16 s (392 k-points) on 4 vCPUs (AMD EPYC).", "Our DFT code, r²SCAN single point with band energies, 3 runs (5 atoms): from 7 s (144 k-points, bands at 4 k-points) to 13 s (100 k-points, bands at 33 k-points) on 4 vCPUs (AMD EPYC), summing to 32 s.", "Our DFT code, HSE06 single point with band energies (5 atoms, 121 k-points, bands at 7 k-points): 2.3 min on 16 vCPUs (AMD EPYC).", "Our DFT code, r²SCAN DFPT Γ-point phonons, permittivity and Born charges with their ground state (5 atoms, 200 k-points, further k-points of its own for the field's response): 36 s on 16 vCPUs (AMD EPYC).", "pydefect, finite-size charge corrections, 3 runs: 2 s each on 4 vCPUs (AMD EPYC), summing to 6 s.", "Its runs, timed or not, include those on the perfect crystal, and the semilocal search for the defect's structures."]}}